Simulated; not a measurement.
{"formula": "ScRhIrGa", "space_group": "Pmmm", "property": "Bader charges", "method": {"name": "r²SCAN, with Bader's analysis of the density", "program": "our DFT code", "known_error": "In our tests on over 100 crystals, our DFT code's and VASP's mean charges of an element differed by 0.01 e in the median, and by about 0.3 e at most, in perchlorates, where our DFT code's match a calculation with all the electrons."}, "notes": ["A Bader charge is not an oxidation state: in a salt it's usually smaller, and in an alloy it also counts how the atoms share the space.", "Our own script averages the atoms' charges, and gives any maximum of the density on a bond between two like atoms of a non-metal or metalloid to those atoms.", "Electrons between the atoms, as in an electride, count as an atom's unless the density has a maximum there.", "The values leave out spin–orbit coupling."], "structure": {"cell": {"a": 3.323, "b": 4.203, "c": 4.268}, "sites": [["Sc", "1a", 0, 0, 0], ["Rh", "1f", 0.5, 0.5, 0], ["Ir", "1d", 0.5, 0, 0.5], ["Ga", "1g", 0, 0.5, 0.5]], "relaxed_in": "r²SCAN", "starting_structure": "a calculated one from the Alexandria database"}, "values": {"mean_charges_e": {"Sc": 1.6, "Rh": -0.82, "Ir": -1.24, "Ga": 0.46}, "mean_basin_volumes_Å3": {"Sc": 9.0, "Rh": 17.9, "Ir": 20.5, "Ga": 12.2}}, "ground_state": {"method": "r²SCAN", "program": "our DFT code", "energy_above_hull_meV_per_atom": 19, "magnetic_order": "none"}, "notes_on_the_results": {"notes": ["The remaining notes are on the crystal's structure and ground state.", "The crystal lies 19 meV per atom above another structure of this formula, one from Alexandria in space group F-43m."]}, "run_times": {"this_property": ["Our DFT code, r²SCAN single point with Bader charges (4 atoms, 3,388 k-points): 38 s on 4 vCPUs (AMD EPYC)."]}}